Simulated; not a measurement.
{"formula": "CaIr4B4", "space_group": "P4_2/nmc", "property": "optical response and colour of a metal", "method": {"name": "r²SCAN", "program": "dft", "known_error": "In our tests on 21 metals, its reflectance near 633 nm missed the measured one by 4 percentage points in the median, but by 19 to 28 in copper, TiN and AuAl₂, and in an earlier test by 38 in VN."}, "notes": ["The spectrum is that of independent particles, without local fields or spin–orbit coupling. The free electrons' damping isn't calculated, but taken as 0.1 eV. The transitions between bands are smeared by 0.1 eV, and their lifetimes, which would smooth peaks and dips, are left out.", "A reflectance is a flat surface's at normal incidence, and the colour is that of its mirror reflection in daylight. They and ε are means over polarisations. The film is free-standing and has that mean ε, and the sunlight is AM1.5G. The sphere is far smaller than the wavelength, and a value for a range is a mean over photon energy.", "The lowest plasmon is taken as the first energy at which ε₁ rises through zero with an ε₂ under 2, or under 5 if that zero is sharp. The strongest peak of energy loss can lie far higher. Over 8 eV ε₁ often grazes zero, so the plasmon can be many eV wide, and another zero could have counted. Its energy hasn't been tested against measurement."], "values": {"unscreened_plasma_energy_of_free_electrons_eV": 3.97, "least_unscreened_plasma_energy_over_polarisations_eV": 3.07, "polarisation_of_plasmon_and_onset": "across c", "lowest_plasmon_eV": 21.73, "interband_onset_eV": null, "reflectance_percent": {"450 nm": 53, "550 nm": 51, "633 nm": 53, "650 nm": 53}, "permittivity_at_633_nm": {"ε1": 4.8, "ε2": 24}, "interband_ε2": {"0.5 eV": 35, "0.75 eV": 29, "1 eV": 21, "1.25 eV": 19, "1.5 eV": 24, "2 eV": 23, "3 eV": 16, "5 eV": 7.5}, "colour_CIELAB": {"L*": 77, "a*": 2, "b*": -1, "C*": 2}, "sunlight_absorbed_by_an_opaque_piece_percent": 45, "daylight_through_a_10_nm_film_percent": 21, "width_of_hyperbolic_range_eV": 0.0, "absorption_of_a_small_sphere_in_water_um2_per_um3": {"400 to 700 nm": 13, "700 to 1350 nm": 5.2}, "mean_interband_ε2_from_800_to_2500_nm": 24}, "structure": {"origin_choice": 2, "cell": {"a": 5.388, "c": 7.365}, "sites": [["Ca", "2a", 0.75, 0.25, 0.75], ["Ir", "8g", 0.25, 0.5028, 0.6062], ["B", "8g", 0.25, 0.0739, 0.9038]], "relaxed_in": "r²SCAN", "starting_structure": "a calculated one from the Alexandria database"}, "ground_state": {"method": "r²SCAN", "program": "dft", "energy_above_hull_meV_per_atom": 96, "magnetic_order": "none"}, "notes_on_the_results": {"notes": ["The free electrons' plasma energy is 3.97 eV (4.3 across c and 3.1 along c). The plasmon is given for light polarised across c, where the crystal conducts best. That polarisation's ε₁ first rises through zero at 1.14 eV, but with an ε₂ of 19 that is too damped to count as a plasmon. The lowest zero that is sharp, or has little loss, is the plasmon at 21.73 eV.", "Up to 8 eV, the mean ε₂ of the transitions between bands has a local peak of 26 at 1.7 eV. For light polarised across c, the ε₂ of the transitions between bands is already over 1 at 0.3 eV, the lowest energy that is looked at, so no onset is given. A clear window, in which it stays under 1 just above the plasmon, is looked for only where the plasmon lies under 5 eV.", "At 633 nm, depending on the polarisation, it reflects 51% across c and 58% along c, a contrast of 7 points.", "The absorption of a small sphere of it in water has no strong, clear peak between 0.5 and 5 eV, but rises to 47 μm² per μm³ by 5 eV. The sphere's plasmon needs ε₁ near −3.5 and a small ε₂.", "From 2.13 eV to 2.79 eV, ε₁ is negative for one polarisation and positive for another, and that is the widest of several such stretches. But to count as hyperbolic it has to be larger in size than ε₂ in both, and no such range is 0.05 eV wide. Within that stretch it comes nearest at 2.60 eV, where ε is 3.1 + 22i across c and −2.8 + 18i along c.", "The remaining notes are on the crystal's structure and ground state.", "The crystal lies 96 meV per atom above another structure of this formula, one from Alexandria in space group P4_2/n."]}, "run_times": {"this_property": ["r²SCAN single point with independent-particle optics (18 atoms, 256 k-points, 212 bands, k·p interpolation between the k-points): 4.1 min on 4 vCPUs (Intel Xeon)."]}}